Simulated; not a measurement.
{"fragment": "RhCl3", "formula": "RhCl3", "covered_by": "Al*, 12 in the cell, or 11.9 a nm²", "face": "Rh(111)", "about": "Part of a network of reactions for the thermal atomic layer deposition of Rh on itself. The slab was cut from the crystal at rev-vdW-DF2's lattice (a = 3.811 Å), and is 6.6 Å thick, with its lowest 50% of atoms held. In rev-vdW-DF2's tests of this slab with Cl, CO and an adatom, a finer k-mesh than the energies' moved an energy of adsorption by up to 0.01 eV (0.6%), a wider cell (where the site was the same) by 0.04 eV (2.1%), and more held layers by 0.06 eV (3.0%), where the percentages are of those energies' mean size. The clean slab has no moment in rev-vdW-DF2, but r²SCAN+rVV10 has a magnetic state that is 3 meV an atom lower, which isn't used.", "method": "Plane-wave PAW DFT in our DFT code. rev-vdW-DF2 made the structures and vibrations, from starts that learned potentials proposed, and r²SCAN+rVV10, optB88-vdW and RPBE are single points on those structures. optB88-vdW is close kin to rev-vdW-DF2, so their agreement shows little. RPBE has no dispersion, so it binds large fragments too weakly, to the slab and to each other. A star marks what is adsorbed. Energies are electronic, with no zero-point energy unless they say so. PET-MAD ran with D3 dispersion. The slab is Rh64, with its lowest 32 atoms held, in a cell of 1.01 nm² by 27.5 Å, with a dipole correction. Its k-mesh is 2×2 shifted for structures and 3×3 shifted for energies, which are extrapolated from a Gaussian smearing of 0.2 eV. Each energy had a search for lower electronic states. rev-vdW-DF2's also tested for a magnet, and the other methods have spin only where it found one. In a bond or a structure the slab's atoms are marked (s) and the layer's (l), and z is from the slab's highest atom under the layer alone. Atoms count as bonded within 1.22 times the sum of their covalent radii plus 0.1 Å, and hollows of different stacking aren't told apart. The layer serves as the surface. Its atoms stay near their places in the lowest arrangement found in which all touch the slab, and none of the slab's moves by over about 1.8 Å. Each energy is taken against that layer alone. Whatever the equation names is added to the whole layer. Whether such a layer would form, or last at a process's temperature, isn't tested here.", "the_layer_alone_in_rev-vdW-DF2": {"copies_by_their_bonds": {"Al to 3 Rh": 12}, "contacts_of_bonding_length_between_copies": {"Al–Al": 27}}, "known_errors": ["Against 9 binding energies of H, O and small molecules on Ru, Rh and Ir, derived from measurements, the mean absolute error was 0.33 eV (29% of the mean size) in rev-vdW-DF2, 0.49 (43%) in r²SCAN+rVV10, 0.33 (29%) in optB88-vdW and 0.29 (25%) in RPBE. In rev-vdW-DF2, all of them were too strong. RPBE's error is mostly that of NH₃ and two alkanes, which it binds too weakly or not at all. In rev-vdW-DF2, 7 differences between them of over 0.2 eV (0.61 on average) were 25% off, and 100% had the right sign. So rev-vdW-DF2 missed our pass mark (0.2 eV and 25%, with differences under 50% off and 85% right in sign). Trends between faces are barely tested. No measured case had a halogen, a precursor or a large ligand, or was on Mo or a compound.", "In all 26 whole reactions that were checked against tabulated enthalpies (of metal halides, carbonyls and RuO₄), all four methods put the way from the gaseous precursor to the film too far uphill, by a mean 1.6 to 1.9 eV a molecule (47% to 57% of the mean size). Their spread doesn't show this error, and how it's shared among the steps is unknown.", "That check is of clean faces. Among spectators only two values were checked, water's binding among O on Ru and CO's barrier to burning among O on Rh (with 0.44 of a layer, against the measured 0.5), and the mean absolute error was 0.18 eV (20% of the mean size) in rev-vdW-DF2, 0.33 (37%) in r²SCAN+rVV10, 0.18 (21%) in optB88-vdW and 0.27 (30%) in RPBE. These are too few for a pass.", "A lower arrangement may exist. A fragment that is no step's reactant has seldom had such a start.", "Of 161 random states and tops on covered faces, a search twice as long from another seed found one lower by over 0.1 eV for 29 (18%), by 1.12 eV at most, and only a higher one for 25. It found one for 1 of the 2 that had none.", "In 14 random cases with no spin in the narrower cells, VASP's r²SCAN+rVV10 gave the saddles' heights over their two ends within 0.008 eV of this program's on average (1.0% of their mean size), and 0.04 eV at worst."], "search": "The learned potential PET-MAD relaxed 112 starts, and then 64 changes to the lowest. The starts brought the free molecule down onto the layer, so a lower form may lie behind a barrier. Another learned potential relaxed the lowest again, with more starts. DFT relaxed 1 of the proposed structures.", "outcome": "No minimum was found in which it and the layer both stay whole. In rev-vdW-DF2 the lowest of the starts that broke gave RhCl2* + Cl*.", "run_times": ["a search for a fragment's layers with the learned potential PET-MAD (84 atoms): 578 s on 16 vCPUs (AMD EPYC).", "anneals by molecular dynamics, and relaxations with a learned potential, and not DFT (76 atoms): 73 s on one shared H100.", "relaxations with a learned potential, and not DFT, 2 runs (76 to 80 atoms): 1 to 20 s each on one shared H100.", "rev-vdW-DF2 relaxation of a slab in our DFT code, 5 runs (76 to 80 atoms): 26 to 873 s each on 16 vCPUs (AMD EPYC).", "rev-vdW-DF2 single point on a slab in our DFT code, with a search for lower electronic states, 3 runs (76 atoms): 50 to 280 s each on 16 vCPUs (AMD EPYC, Intel Xeon).", "a search for a fragment's poses with the learned potential PET-MAD (80 atoms): 976 s on 16 vCPUs (AMD EPYC).", "r²SCAN+rVV10 single point on a slab in our DFT code, with a search for lower electronic states (76 atoms): 326 s on 16 vCPUs (Intel Xeon).", "optB88-vdW single point on a slab in our DFT code, with a search for lower electronic states (76 atoms): 51 s on 16 vCPUs (AMD EPYC).", "RPBE single point on a slab in our DFT code, with a search for lower electronic states (76 atoms): 41 s on 16 vCPUs (AMD EPYC)."]}